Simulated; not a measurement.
{"formula": "Ba2NF", "space_group": "R-3m", "property": "vacancy", "of": {"defect": "F vacancy", "charge": 0}, "method": {"name": "r²SCAN supercell, relaxed in a fixed cell", "program": "dft", "known_error": "In 25 pure metals the vacancy's energy was 0.3 eV from the measured one on average and up to 1.1 eV off, and five vacancies other than O's in compounds with a gap were 0.2 to 1.1 eV too low; no alloy or metallic compound was checked, and of magnetic compounds only two oxides, whose O vacancies were 0.3 and 0.9 eV too high."}, "notes": ["It is in a supercell of 64 atoms that repeats every 11.4 Å.", "In the compound the chemical potential of F is at most its element's, and wherever it is lower, the vacancy costs less by as much.", "Only the neutral defect was calculated, though in a crystal with a gap a charged one may cost less.", "The remaining notes are on the crystal's structure and ground state.", "The gap in r²SCAN is typically 20 to 30% too narrow, by our tests."], "caution": "The crystal's structure or ground state is in some doubt; see the notes after the results.", "values": {"formation_energy_with_its_atom_put_in_its_element_eV": 6.31, "the_same_with_no_atom_moved_eV": 6.36, "element_as": "F₂ molecules", "change_of_net_moment_muB": 1.0}, "structure": {"cell": {"a": 3.995, "c": 19.917}, "sites": [["Ba", "6c", 0, 0, 0.2578], ["N", "3a", 0, 0, 0], ["F", "3b", 0, 0, 0.5]], "relaxed_in": "r²SCAN", "starting_structure": "a calculated one from the Materials Project"}, "ground_state": {"method": "r²SCAN", "program": "dft", "energy_above_hull_meV_per_atom": 0, "magnetic_order": "none"}, "notes_on_the_results": {"notes": ["Relaxing moves the nearest atoms: 6 Ba by 0.06 Å outwards.", "The crystal's gap in r²SCAN is 1.20 eV, and the vacancy leaves 1.0 electrons in it, about 0.9 eV above the valence band (from 0.3 to 1.1 eV in this cell).", "A learned potential (PET-OMat) gave DFT its first guess, and found no other low minimum by pushing the atoms around this vacancy.", "The remaining notes are on the crystal's structure and ground state.", "Learned potentials relaxed some other structures of this formula and put them higher, and DFT didn't calculate them, so one may still be lower."]}, "run_times": {"this_property": ["The learned potential PET-OMat, relaxations of a supercell with a vacancy (63 atoms, 1 defect position): 32 s on 16 vCPUs (Intel Xeon).", "r²SCAN relaxation in a fixed cell, 3 runs (4 k-points, 4 steps): from 12 s (63 atoms) to 26 s (63 atoms, spin-polarised) on 16 vCPUs (AMD EPYC), summing to 53 s.", "r²SCAN single point, 4 runs (63 atoms, spin-polarised): from 11 s (4 k-points) to 36 s (3×3×3 k-mesh) on 16 vCPUs (AMD EPYC), summing to 75 s.", "r²SCAN single point (4 atoms, 432 k-points): 8 s on 4 vCPUs (AMD EPYC).", "r²SCAN single point (4 atoms, 64 k-points): 3 s on 4 vCPUs (Intel Xeon 6975P-C).", "Together these used 43 vCPU-minutes.", "Its runs, timed or not, include those on the perfect crystal, but not any shared ones behind its element's energy."]}}